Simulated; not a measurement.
{"formula": "Cu3VTe3S", "space_group": "R3m", "property": "Seebeck coefficient against doping and temperature", "of": {"carriers": "electrons"}, "method": {"name": "Boltzmann equation at a constant relaxation time, on HSE06's bands with spin–orbit coupling", "program": "The DFT code and BoltzTraP2 26.3.1", "known_error": "In our tests on 16 doped crystals with gaps under 1 eV in r²SCAN, it missed 66 measured coefficients by 20 μV/K in the median, and nine in ten by under 70. Our tests had bands that were fitted to HSE06's levels at fewer k-points."}, "notes": ["Each mass is that of one parabolic band with as many electrons and the same conductivity or Seebeck coefficient. Those are of the electrons alone, and count the undoped crystal's own among them.", "The values without an axis are for grains of all orientations side by side.", "While one sign of carrier conducts, the coefficient depends on how the relaxation time changes with energy, and not on its length. The second set of values has scattering in proportion to the density of states, which in doped crystals missed measurements by more, nearly always falling short, and sometimes had the wrong sign.", "Doping only moves the Fermi level in the static crystal's bands, which is crude at 10²¹ per cm³. Phonon drag and polarons are left out, and whether the crystal can be so doped or so heated isn't calculated.", "The remaining notes are on the crystal's structure and ground state.", "r²SCAN puts Cu's and Ag's filled d levels too high, so such a compound's gap is typically 0.6 to 1.1 eV too narrow, and can close."], "caution": "Some of these results are doubtful; see the notes after them.", "values": {"net_doping_per_cm3": [1e+18, 1e+19, 1e+20, 1e+21], "seebeck_coefficient_microvolt_per_K": {"300 K": [-666, -469, -279, -126], "600 K": [-767, -569, -372, -183], "900 K": [-224, -601, -415, -220]}, "seebeck_coefficient_with_scattering_by_density_of_states_microvolt_per_K": {"300 K": [-573, -376, -184, -44], "600 K": [-672, -490, -294, -121], "900 K": [560, -273, -354, -172]}, "seebeck_coefficient_by_axis_microvolt_per_K": {"a": {"300 K": [-670, -473, -283, -128], "600 K": [-768, -570, -373, -182], "900 K": [-289, -601, -413, -217]}, "c": {"300 K": [-638, -441, -251, -104], "600 K": [-758, -562, -366, -187], "900 K": [116, -601, -434, -247]}}, "conductivity_over_relaxation_time_1e18_per_ohm_m_s": {"300 K": [0.021, 0.21, 2.0, 17], "600 K": [0.015, 0.14, 1.4, 13], "900 K": [0.021, 0.11, 1.1, 10]}, "conductivity_over_relaxation_time_by_axis_1e18_per_ohm_m_s": {"a": {"300 K": [0.028, 0.28, 2.7, 23], "600 K": [0.02, 0.2, 1.9, 17], "900 K": [0.026, 0.15, 1.5, 14]}, "c": {"300 K": [0.0074, 0.074, 0.7, 4.6], "600 K": [0.0043, 0.043, 0.42, 3.5], "900 K": [0.01, 0.035, 0.34, 3.1]}}, "undoped_seebeck_coefficient_microvolt_per_K": {"600 K": 482, "900 K": 352}, "undoped_seebeck_coefficient_with_scattering_by_density_of_states_microvolt_per_K": {"600 K": 813, "900 K": 530}, "undoped_seebeck_coefficient_by_axis_microvolt_per_K": {"a": {"600 K": 422, "900 K": 306}, "c": {"600 K": 703, "900 K": 511}}, "undoped_conductivity_over_relaxation_time_1e18_per_ohm_m_s": {"600 K": 0.0006, "900 K": 0.027}, "undoped_conductivity_over_relaxation_time_by_axis_1e18_per_ohm_m_s": {"a": {"600 K": 0.00071, "900 K": 0.031}, "c": {"600 K": 0.00039, "900 K": 0.018}}, "undoped_carriers_of_each_sign_per_cm3": {"600 K": 8100000000000000.0, "900 K": 4.2e+17}, "fermi_level_above_the_conduction_band_bottom_eV": {"300 K": [-0.13, -0.07, -0.01, 0.08], "600 K": [-0.34, -0.22, -0.1, 0.04], "900 K": [-0.55, -0.39, -0.21, -0.02]}, "conductivity_mass_in_electron_masses": {"300 K": [1.3, 1.3, 1.4, 1.7], "600 K": [1.9, 1.9, 2.0, 2.2], "900 K": [2.5, 2.5, 2.5, 2.8]}, "seebeck_mass_in_electron_masses": {"300 K": [3.8, 3.8, 4.0, 4.8], "600 K": [4.2, 4.2, 4.2, 4.1], "900 K": [3.9, 3.9, 3.9, 3.8]}, "highest_power_factor_over_relaxation_time_1e10_W_per_m_K2_s": {"300 K": 27, "600 K": 43, "900 K": 50}, "doping_at_that_power_factor_per_cm3": {"300 K": 8e+20, "600 K": 1e+21, "900 K": 1e+21}, "seebeck_coefficient_at_that_power_factor_microvolt_per_K": {"300 K": -140, "600 K": -183, "900 K": -220}, "gap_of_these_bands_eV": 0.99}, "structure": {"cell": {"a": 8.055, "c": 10.308}, "sites": [["Cu", "9b", 0.1599, 0.8401, 0], ["V", "3a", 0, 0, 0.1677], ["Te", "9b", 0.1727, 0.8273, 0.2496], ["S", "3a", 0, 0, 0.9538]], "relaxed_in": "r²SCAN", "starting_structure": "a calculated one, made by putting other elements into a structure from the Materials Project or the Crystallography Open Database and relaxing it with the learned potential PET-OMat"}, "ground_state": {"method": "r²SCAN", "program": "dft", "energy_above_hull_meV_per_atom": 3, "magnetic_order": "none"}, "notes_on_the_results": {"notes": ["HSE06's levels were calculated at every k-point. A rough fit to them, from r²SCAN's bands, served only to choose the first of those k-points.", "The bands have a gap of 0.99 eV, against a gap of 0.56 eV in r²SCAN with spin–orbit coupling. HSE06 was made self-consistent on a thin k-mesh, which can widen a narrow gap by about 0.05 eV.", "Within 0.3 eV of their bottom, the conduction bands have minima at the zone-boundary point k = (0, 0.5, 1) (3 valleys), at the zone-boundary point k = (0.5, 0, 0.5) (3 valleys, 0.07 eV higher), at a point near k = (0.35, 0.32, 0.03) (6 valleys, in one spin–orbit branch, 0.23 eV higher), at Γ (one valley, 0.23 eV higher) and further off at other points. Here k is in the reciprocal axes of the conventional cell. Valleys with a barrier of under 15 meV between them count as one. Where the coupling parts the spins, a valley that is named for a point may lie beside it. Where two bands cross, the interpolation can make the crossing look like a valley.", "The sums count the calculated bands' states within 1.2 eV of the band edges, with BoltzTraP2's limit on the Fermi function's argument (fd._FD_XMAX) set to 60. For the second set, our script finds the mean squared velocity at each energy in bins of 0.005 meV, on up to eight randomly shifted k-meshes.", "BoltzTraP2 interpolated the bands from 201 k-points that symmetry leaves distinct, and misses further points near the edges by about 1 meV. As a check, the sums were repeated with those further points in the interpolation, with other random shifts. That changes the given tables of Seebeck coefficients and conductivities by 2% or less, with a coefficient's size taken as at least 86 μV/K and at most 500.", "The undoped crystal's own electrons and holes change the coefficient by 10 μV/K or more up to 10¹⁹ per cm³ at 900 K, and the second set's often at heavier doping and lower temperature too. Those values hang on the gap, and on giving electrons and holes the same relaxation time.", "The undoped values hang on the gap, and the coefficient above all on the assumption that electrons and holes have the same relaxation time. At 600 K they hold only for a perfect crystal, since a real one's defects can outnumber so few carriers. At 300 K so few carriers cross the gap that they aren't given.", "The highest power factor is sought among the dopings of 10¹⁷ to 10²¹ per cm³ that give the coefficient the carriers' own sign, and leave the Fermi level within 0.5 eV of the gap. At 600 and 900 K it is still rising at one of those limits."]}, "run_times": {"this_property": ["r²SCAN+SOC single point with band energies, 7 runs (8 atoms, 108 k-points): from 11 s (bands at 6 k-points) to 43 s (bands at 91 k-points) on 16 vCPUs (AMD EPYC), summing to 2.5 min.", "Gaussian-process model of a hybrid's correction to the bands, 5 runs: 2 to 3 s each on 4 vCPUs (AMD EPYC), summing to 12 s.", "HSE06+SOC single point with band energies, 4 runs (8 atoms, 3×3×3 k-mesh, light settings): from 2.5 min (bands at 12 k-points) to 5.6 min (bands at 18 k-points) on 16 vCPUs (AMD EPYC), summing to 14 min.", "HSE06+SOC single point with band energies, 5 runs (8 atoms, 3×3×3 k-mesh, light settings): from 3.4 min (bands at 9 k-points) to 25 min (bands at 97 k-points) on 16 vCPUs (Intel Xeon), summing to 78 min.", "BoltzTraP2, band interpolation and Boltzmann transport, 2 runs (8 atoms, 16 bands): 49 s (201 irreducible k-points) and 52 s (241 irreducible k-points) on 4 vCPUs (Intel Xeon).", "BoltzTraP2, band interpolation and search for valleys (8 atoms, 16 bands, 201 irreducible k-points): 5 s on 4 vCPUs (Intel Xeon).", "Together these used 25 vCPU-hours."]}}